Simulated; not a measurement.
{"formula": "YAl3N4", "space_group": "Cm", "property": "a dopant's or impurity's charge states, levels and formation energy", "of": {"defect": "Co on Y's site"}, "series": ["Guests on Y's site in YAl3N4 (Cm)", "Co on Y's site in different crystals"], "results": {"r²SCAN": {"method": {"name": "r²SCAN supercell at one k-point, searched from several starting structures in PBEsol, corrected for its size, and set against HSE06's band edges, with the energies of the states that are stable or nearly so from a larger supercell of 144 atoms", "program": "VASP 6.6.1 for the supercells and the alignment of the band edges, and our DFT code for the host's permittivities, gap in HSE06 and competing phases, with our own scripts for the search, the relaxations and the size correction", "known_error": "As it's run here, against 45 measured levels of 3d metals on a site (19 in Si or Ge), this method was 0.21 eV off on average, or 17% of the gap (101% at worst), and mostly too high, where guessing mid-gap is 24% off. Any that it didn't find in the gap (8) count as at its edge. That missed our pass mark, since it often mistook the change from one guest to another. As it's run here, 30 levels of 3d metals were 0.19 eV from measured ones on average, or 22% of their mean depth, and mostly too high. Any that it didn't find in the gap (1) count as at its edge. The tests of the method as it's run here weren't blind: the calculation, and our rules for which values count, were refined after results on those cases had been seen, though nothing was fitted to them. With earlier builds and no larger supercell, a blind test passed our mark on 28 levels of Ti to Cu, nearly all in tetrahedral semiconductors, whose depths were 0.18 eV from measured ones on average (21% of the mean depth), though both in gaps of over 3.5 eV were 0.8 eV too high. Formation energies were checked only for 8 interstitial 3d metals in Si, and were 0.43 eV (16%) from measured ones on average, and mostly too low.", "formation_energies": "They are VASP's, all lowered by 0.04 eV, which is our DFT code's difference from it on single points at a charge of 0, each with its own elements. That is because VASP's PAW files here are lighter."}, "values": {"host_band_gap_in_HSE06_eV": 3.71, "stable_charges": [3, 2, 1, 0, -1], "transition_levels": [{"charges": "+3/+2", "above_valence_band_eV": 0.2, "below_conduction_band_eV": 3.51}, {"charges": "+2/+1", "above_valence_band_eV": 0.56, "below_conduction_band_eV": 3.15}, {"charges": "+1/0", "above_valence_band_eV": 1.05, "below_conduction_band_eV": 2.66}, {"charges": "0/-1", "above_valence_band_eV": 2.33, "below_conduction_band_eV": 1.38}], "formation_energy_with_fermi_level_at_valence_band_top_eV": {"+4": -1.42, "+3": -1.92, "+2": -1.72, "+1": -1.16, "0": -0.11, "-1": 2.22, "-2": 6.65}, "formation_energy_with_fermi_level_in_mid_gap_eV": -0.11, "growth_for_these_energies": {"favours_the_defect": "most", "chemical_potentials_from_elements_at_0_K_eV": {"Co": 0.0, "Y": -2.89}, "in_equilibrium_with": ["the phases into which the crystal would decompose, in its place", "elemental Co", "N₂ gas at 1000 K and 1 bar", "solid YN from the Materials Project"]}, "unpaired_electrons": {"+3": 3, "+2": 0, "+1": null, "0": 4, "-1": 3}, "capture_of_a_carrier": {"charge_before": -1, "captures": "hole", "zero_phonon_line_eV": 2.33, "relaxation_energy_eV": 0.5, "mean_phonon_energy_meV": 80, "huang_rhys_factor": 6.2, "classical_barrier_to_nonradiative_capture_eV": 1.69, "emission_peak_if_radiative_eV": 1.83, "emission_width_at_300_K_eV": 0.49}}, "bader_charges": {"method": "Bader's partition of r²SCAN's density in our DFT code, on VASP's structures and spins, in units of e. They are usually much smaller than formal charges.", "by_the_cell's_charge": {"+3": {"guest": 1.09, "atom_that_it_replaces": 1.93, "nearest_neighbours": [{"element": "N", "count": 4, "mean_charge": -1.57, "in_the_perfect_crystal": -2.27}]}, "+2": {"guest": 1.25, "atom_that_it_replaces": 1.93, "nearest_neighbours": [{"element": "N", "count": 4, "mean_charge": -1.8, "in_the_perfect_crystal": -2.27}]}, "+1": {"guest": 1.29, "atom_that_it_replaces": 1.93, "nearest_neighbours": [{"element": "N", "count": 4, "mean_charge": -1.98, "in_the_perfect_crystal": -2.27}]}, "0": {"guest": 1.27, "atom_that_it_replaces": 1.93, "nearest_neighbours": [{"element": "N", "count": 4, "mean_charge": -2.13, "in_the_perfect_crystal": -2.27}]}, "−1": {"guest": 1.05, "atom_that_it_replaces": 1.93, "nearest_neighbours": [{"element": "N", "count": 4, "mean_charge": -2.23, "in_the_perfect_crystal": -2.27}]}}}, "second_code": {"method": "Our DFT code repeated the stable states in r²SCAN as single points on VASP's structures and spins, with its own PAW files and its own energies of the elements. It then searched each for a lower electronic state, with the spin free and the atoms held. The structures, the band edges, any change in a larger supercell and any hydrogen-like estimate are taken from the first calculation, so those aren't checked.", "levels_above_valence_band": {"(+3/+2)": {"VASP_eV": 0.2, "dft_eV": 0.25, "difference_as_percent_of_the_gap": 1.3}, "(+2/+1)": {"VASP_eV": 0.56, "dft_eV": 0.57, "difference_as_percent_of_the_gap": 0.3}, "(+1/0)": {"VASP_eV": 1.05, "dft_eV": 1.08, "difference_as_percent_of_the_gap": 0.8}, "(0/−1)": {"VASP_eV": 2.33, "dft_eV": 2.34, "difference_as_percent_of_the_gap": 0.4}}, "formation_energy_from_the_elements_in_mid_gap": {"VASP_eV": 2.83, "dft_eV": 2.78, "difference_as_percent": -1.6}, "search_by_charge": {"+3": "It found no state more than 0.05 eV lower.", "+2": "It found no state more than 0.05 eV lower.", "+1": "It found no state more than 0.05 eV lower.", "0": "It found no state more than 0.05 eV lower.", "−1": "It found no state more than 0.05 eV lower."}}}, "HSE06": {"method": {"name": "HSE06 supercell at one k-point, with the atoms relaxed from where r²SCAN left them after a search in PBEsol, and also from where the other hybrid did, and corrected for its size, with r²SCAN's changes of energy in a larger supercell of 144 atoms", "program": "Our DFT code, after the semilocal runs in VASP 6.6.1, with our own scripts for the search, the relaxations and the size correction", "known_error": "As it's run here, against 45 measured levels of 3d metals on a site (19 in Si or Ge), this method was 0.18 eV off on average, or 16% of the gap (101% at worst), where guessing mid-gap is 24% off. Any that it didn't find in the gap (7) count as at its edge. That missed our pass mark, since it often mistook the change from one guest to another. As it's run here, 30 levels of 3d metals were 0.18 eV from measured ones on average, or 21% of their mean depth. Any that it didn't find in the gap (5) count as at its edge. The tests of the method as it's run here weren't blind: the calculation, and our rules for which values count, were refined after results on those cases had been seen, though nothing was fitted to them."}, "values": {"host_band_gap_eV": 3.73, "stable_charges": [3, 1, 0, -1], "transition_levels": [{"charges": "+3/+1", "above_valence_band_eV": 0.41, "below_conduction_band_eV": 3.32}, {"charges": "+1/0", "above_valence_band_eV": 0.58, "below_conduction_band_eV": 3.15}, {"charges": "0/-1", "above_valence_band_eV": 1.93, "below_conduction_band_eV": 1.8}], "capture_of_a_carrier": {"charge_before": -1, "captures": "hole", "zero_phonon_line_eV": 1.93, "relaxation_energy_eV": 0.62, "mean_phonon_energy_meV": 82, "huang_rhys_factor": 7.6, "classical_barrier_to_nonradiative_capture_eV": 0.69, "emission_peak_if_radiative_eV": 1.31, "emission_width_at_300_K_eV": 0.56}}}, "DD-RSH-CAM": {"method": {"name": "DD-RSH-CAM supercell at one k-point, with the atoms relaxed from where r²SCAN left them after a search in PBEsol, and corrected for its size, with r²SCAN's changes of energy in a larger supercell of 144 atoms", "program": "Our DFT code, after the semilocal runs in VASP 6.6.1, with our own scripts for the search, the relaxations and the size correction", "known_error": "As it's run here, against 42 measured levels of 3d metals on a site (19 in Si or Ge), this method was 0.23 eV off on average, or 19% of the gap (89% at worst), where guessing mid-gap is 24% off. Any that it didn't find in the gap (7) count as at its edge. That missed our pass mark, since it often mistook the change from one guest to another. It gave no value for 3 more. As it's run here, 27 levels of 3d metals were 0.44 eV from measured ones on average, or 51% of their mean depth. We count that as a miss. Any that it didn't find in the gap (7) count as at its edge. It gave no value for 3 more, which may be the harder ones. The tests of the method as it's run here weren't blind: the calculation, and our rules for which values count, were refined after results on those cases had been seen, though nothing was fitted to them."}, "values": {"host_band_gap_eV": 4.26, "stable_charges": [3, 1, 0, -1], "further_charges_may_be_stable": true, "transition_levels": [{"charges": "+3/+1", "above_valence_band_eV": 0.64, "below_conduction_band_eV": 3.61}, {"charges": "+1/0", "above_valence_band_eV": 0.77, "below_conduction_band_eV": 3.49}, {"charges": "0/-1", "above_valence_band_eV": 2.2, "below_conduction_band_eV": 2.06}], "capture_of_a_carrier": {"charge_before": -1, "captures": "hole", "zero_phonon_line_eV": 2.2, "relaxation_energy_eV": 0.74, "mean_phonon_energy_meV": 82, "huang_rhys_factor": 9.0, "classical_barrier_to_nonradiative_capture_eV": 0.72, "emission_peak_if_radiative_eV": 1.46, "emission_width_at_300_K_eV": 0.61}}}}, "agreement": "The functionals r²SCAN, HSE06 and DD-RSH-CAM agree that this defect can turn positive (a donor level) or negative (an acceptor level), but not on its charges: in r²SCAN it is stable at a charge of +3, +2, +1, 0 and −1; in HSE06 and DD-RSH-CAM at +3, +1, 0 and −1. A level counts here however deep it is, and needn't dope the crystal. Further charges may be stable in DD-RSH-CAM. Of the levels that can be compared, (+1/0) differs most: r²SCAN, HSE06 and DD-RSH-CAM put it 28%, 16% and 18% of the way up their gaps, and differ by 12% of the gap. These results aren't independent: the hybrids start from r²SCAN's structures and spins, or from each other's, and try no other charge, and r²SCAN takes HSE06's band edges. At a charge of +2 their spins differ, with a net moment of 0 μB in r²SCAN, 0 μB in HSE06 and 4 μB in DD-RSH-CAM.", "formation_energy_from_the_elements_in_mid_gap": {"about": "The guest comes from its element at 0 K, and any atom that it replaces returns to its own, so no compound limits their chemical potentials. The Fermi level is in the middle of HSE06's gap, and each method has its own lowest charge there. The elements have r²SCAN's structures and magnetic orders in each method, but for weak moments and moves worth under 0.05 eV, and any change that r²SCAN found in a larger supercell is added in each. Unless it's noted otherwise, the r²SCAN and rev-vdW-DF2 values are VASP's, shifted by our DFT code's difference from it on single points in r²SCAN. The HSE06 value comes from the same code and supercells as its levels, with no dispersion forces. The rev-vdW-DF2 value comes from single points in VASP on r²SCAN's structures and spins, at each charge within 0.5 eV of the lowest in r²SCAN. HSE06's and rev-vdW-DF2's formation energies haven't been checked against measurements. HSE06's value rests on elemental Co and Y, and a hybrid is poorly suited to a magnetic metal.", "r²SCAN": {"program": "VASP, shifted towards our DFT code", "charge": 0, "energy_eV": 2.78}, "HSE06": {"program": "our DFT code", "charge": 0, "energy_eV": 2.24, "by_charge_with_fermi_level_at_valence_band_top_eV": {"+3": 0.84, "+1": 1.67, "0": 2.24, "−1": 4.18}}, "rev-vdW-DF2": {"program": "VASP, shifted towards our DFT code", "charge": 0, "energy_eV": 3.15}, "agreement": {"on_the_sign": "they agree", "spread_eV": 0.91, "spread_as_percent_of_the_mean_size": 33}}, "explaining_quantities": {"about": "These are for the first supercell, and the charges that came out stable, except those whose energy is only an estimate. Each functional relaxes from the last one's structure, and stops once it's predicted to gain under 8 meV more (16 in r²SCAN, after its first step), so distances may be a few hundredths of an Å off its own minimum, or still the last one's. One k-point can split bonds that should be equal, by as much as 6% for a soft centre in a narrow gap, and so a splitting of that size doesn't show a real distortion. A guest's move off its site may be false too. Orbitals are Kohn–Sham ones at the supercell's one k-point, which misses the band edges, and count from that functional's own valence-band top with no correction for the cell's charge, so they aren't transition levels. The nearest atoms needn't all be bonded.", "host_band_edges_on_r²SCAN's_structure_with_the_mean_potentials_aligned": {"r²SCAN": {"valence_band_top_eV": 0.0, "conduction_band_bottom_eV": 2.99}, "HSE06": {"valence_band_top_eV": -0.67, "conduction_band_bottom_eV": 3.04}}, "host_static_permittivity_in_r²SCAN_principal_values": [9.7, 9.8, 11.6], "r²SCAN": {"moments_and_shares": "within VASP's atomic spheres", "nearest_atoms_of_the_replaced_atom_Å": {"N": [2.13, 2.13, 2.2, 2.21]}, "by_charge": {"+3": {"nearest_atoms_Å": {"N": [1.83, 1.83, 1.93, 1.93]}, "guest_off_its_site_Å": 0.43, "largest_move_of_a_host_atom_Å": 0.93, "the_cell's_moment_μB": 3, "moment_on_the_guest_μB": 2.32, "highest_filled_orbital": {"eV": -0.08, "percent_on_the_guest": 2}, "lowest_empty_orbital": {"eV": 0.7, "percent_on_the_guest": 26}}, "+2": {"nearest_atoms_Å": {"N": [1.75, 1.76, 1.88, 1.89]}, "guest_off_its_site_Å": 0.02, "largest_move_of_a_host_atom_Å": 0.37, "the_cell's_moment_μB": 0, "highest_filled_orbital": {"eV": -0.06, "percent_on_the_guest": 14}, "lowest_empty_orbital": {"eV": 0.77, "percent_on_the_guest": 55}}, "+1": {"is_settled": false, "nearest_atoms_Å": {"N": [1.82, 1.82, 1.98, 1.99]}, "guest_off_its_site_Å": 0.03, "largest_move_of_a_host_atom_Å": 0.33, "the_cell's_moment_μB": 3, "moment_on_the_guest_μB": 2.25, "highest_filled_orbital": {"eV": 0.13, "percent_on_the_guest": 28}, "lowest_empty_orbital": {"eV": 0.7, "percent_on_the_guest": 36}}, "0": {"no_atom_moved_in_this_functional": true, "nearest_atoms_Å": {"N": [1.9, 1.9, 2.0, 2.0]}, "guest_off_its_site_Å": 0.05, "largest_move_of_a_host_atom_Å": 0.25, "the_cell's_moment_μB": 4, "moment_on_the_guest_μB": 2.76, "highest_filled_orbital": {"eV": 0.46, "percent_on_the_guest": 80}, "lowest_empty_orbital": {"eV": 1.54, "percent_on_the_guest": 78}}, "-1": {"nearest_atoms_Å": {"N": [1.98, 1.98, 2.05, 2.06]}, "guest_off_its_site_Å": 0.07, "largest_move_of_a_host_atom_Å": 0.18, "the_cell's_moment_μB": 3, "moment_on_the_guest_μB": 2.45, "highest_filled_orbital": {"eV": 1.67, "percent_on_the_guest": 81}, "lowest_empty_orbital": {"eV": 3.49, "percent_on_the_guest": 81}}}}, "HSE06": {"moments_and_shares": "Hirshfeld's and Voronoi's, in our DFT code", "nearest_atoms_of_the_replaced_atom_Å": {"N": [2.12, 2.12, 2.19, 2.21]}, "by_charge": {"+3": {"nearest_atoms_Å": {"N": [1.82, 1.82, 1.93, 1.93]}, "guest_off_its_site_Å": 0.45, "largest_move_of_a_host_atom_Å": 0.96, "the_cell's_moment_μB": 3, "moment_on_the_guest_μB": 2.53, "highest_filled_orbital": {"eV": -0.09, "percent_on_the_guest": 0}, "lowest_empty_orbital": {"eV": 1.75, "percent_on_the_guest": 15}}, "+1": {"nearest_atoms_Å": {"N": [1.83, 1.83, 1.96, 1.97]}, "guest_off_its_site_Å": 0.04, "largest_move_of_a_host_atom_Å": 0.35, "the_cell's_moment_μB": 3, "moment_on_the_guest_μB": 2.62, "highest_filled_orbital": {"eV": -0.04, "percent_on_the_guest": 4}, "lowest_empty_orbital": {"eV": 1.41, "percent_on_the_guest": 17}}, "0": {"nearest_atoms_Å": {"N": [1.9, 1.9, 2.0, 2.0]}, "guest_off_its_site_Å": 0.03, "largest_move_of_a_host_atom_Å": 0.24, "the_cell's_moment_μB": 4, "moment_on_the_guest_μB": 2.95, "highest_filled_orbital": {"eV": 0.18, "percent_on_the_guest": 12}, "lowest_empty_orbital": {"eV": 3.06, "percent_on_the_guest": 74}}, "-1": {"nearest_atoms_Å": {"N": [1.99, 1.99, 2.06, 2.07]}, "guest_off_its_site_Å": 0.06, "largest_move_of_a_host_atom_Å": 0.16, "the_cell's_moment_μB": 3, "moment_on_the_guest_μB": 2.57, "highest_filled_orbital": {"eV": 0.86, "percent_on_the_guest": 55}, "lowest_empty_orbital": {"eV": 4.63, "percent_on_the_guest": 1}}}}, "DD-RSH-CAM": {"moments_and_shares": "Hirshfeld's and Voronoi's, in our DFT code", "nearest_atoms_of_the_replaced_atom_Å": {"N": [2.12, 2.12, 2.19, 2.21]}, "by_charge": {"+4": {"is_settled": false, "nearest_atoms_Å": {"N": [1.83, 1.83, 1.96, 1.96]}, "guest_off_its_site_Å": 0.45, "largest_move_of_a_host_atom_Å": 0.95, "the_cell's_moment_μB": 2, "moment_on_the_guest_μB": 3.02, "highest_filled_orbital": {"eV": -0.01, "percent_on_the_guest": 0}, "lowest_empty_orbital": {"eV": 2.25, "percent_on_the_guest": 0}}, "+3": {"nearest_atoms_Å": {"N": [1.83, 1.83, 1.96, 1.96]}, "guest_off_its_site_Å": 0.46, "largest_move_of_a_host_atom_Å": 0.95, "the_cell's_moment_μB": 3, "moment_on_the_guest_μB": 3.01, "highest_filled_orbital": {"eV": -0.09, "percent_on_the_guest": 0}, "lowest_empty_orbital": {"eV": 2.43, "percent_on_the_guest": 10}}, "+1": {"nearest_atoms_Å": {"N": [1.89, 1.89, 1.94, 1.96]}, "guest_off_its_site_Å": 0.1, "largest_move_of_a_host_atom_Å": 0.33, "the_cell's_moment_μB": 3, "moment_on_the_guest_μB": 3.2, "highest_filled_orbital": {"eV": -0.07, "percent_on_the_guest": 0}, "lowest_empty_orbital": {"eV": 2.1, "percent_on_the_guest": 4}}, "0": {"nearest_atoms_Å": {"N": [1.9, 1.9, 2.0, 2.0]}, "guest_off_its_site_Å": 0.03, "largest_move_of_a_host_atom_Å": 0.22, "the_cell's_moment_μB": 4, "moment_on_the_guest_μB": 3.26, "highest_filled_orbital": {"eV": -0.01, "percent_on_the_guest": 2}, "lowest_empty_orbital": {"eV": 4.63, "percent_on_the_guest": 55}}, "-1": {"nearest_atoms_Å": {"N": [2.01, 2.01, 2.07, 2.08]}, "guest_off_its_site_Å": 0.06, "largest_move_of_a_host_atom_Å": 0.14, "the_cell's_moment_μB": 3, "moment_on_the_guest_μB": 2.74, "highest_filled_orbital": {"eV": 0.54, "percent_on_the_guest": 9}, "lowest_empty_orbital": {"eV": 5.24, "percent_on_the_guest": 1}}}}}, "structure": {"host": {"relaxed_in": "r²SCAN", "relaxed_by": "our DFT code", "cell": {"a": 11.845, "b": 3.271, "c": 5.736, "beta": 118.34}, "sites": [["Y", "2a", 0, 0, 0], ["Al", "2a", 0.2359, 0, 0.8852], ["Al", "2a", 0.4979, 0, 0.4855], ["Al", "2a", 0.7508, 0, 0.414], ["N", "2a", 0.053, 0, 0.6809], ["N", "2a", 0.3036, 0, 0.2896], ["N", "2a", 0.5731, 0, 0.2669], ["N", "2a", 0.7878, 0, 0.784]], "starting_structure": "an ordered model of a disordered alloy, made by putting other elements into a structure from the Materials Project or the Crystallography Open Database and relaxing it with the learned potential PET-OMat"}, "defect_in_r²SCAN": {"supercell_vectors_Å": [[0.0, -9.812, 0.0], [9.133, 0.0, 5.029], [-8.634, -4.906, 5.067]], "the_16_nearest_atoms_from_the_guest_by_charge_Å": {"+3": [["N", 1.47, 0.0, -1.09], ["N", -1.7, 0.0, -0.69], ["N", 0.24, -0.7, 1.78], ["N", 0.24, 0.71, 1.78], ["Al", -1.2, 0.0, -2.66], ["Y", 0.13, -2.99, 0.58], ["Y", 0.13, 3.0, 0.58], ["Al", 1.4, 1.67, -2.19], ["Al", 1.4, -1.67, -2.19], ["Al", -2.7, -1.65, -0.13], ["Al", -2.7, 1.65, -0.13], ["Al", 3.22, 0.0, -0.13], ["Al", -1.41, 1.5, 2.9], ["Al", -1.41, -1.5, 2.9], ["N", 3.09, 0.0, 1.88], ["Al", 2.15, 1.51, 2.53]], "+2": [["N", 0.12, -1.31, 1.16], ["N", 0.12, 1.32, 1.15], ["N", 1.28, 0.0, -1.38], ["N", -1.63, 0.01, -0.96], ["Al", 3.1, 0.01, -0.5], ["Al", -1.4, -1.56, 2.4], ["Al", -1.4, 1.57, 2.39], ["Y", 0.03, -3.19, -0.01], ["Al", 1.91, -1.55, 2.04], ["Al", 1.91, 1.56, 2.04], ["Al", -1.24, 0.0, -2.96], ["Y", 0.03, 3.21, -0.01], ["Al", -2.75, -1.66, -0.53], ["Al", -2.75, 1.68, -0.53], ["N", 2.92, 0.0, 1.49], ["Al", 1.31, -1.67, -2.58]], "+1, not settled": [["N", 0.16, -1.33, 1.24], ["N", 0.15, 1.33, 1.24], ["N", 1.35, -0.01, -1.45], ["N", -1.71, 0.0, -1.01], ["Al", 3.09, 0.0, -0.52], ["Y", 0.05, -3.17, 0.0], ["Y", 0.05, 3.17, 0.0], ["Al", -1.36, -1.56, 2.41], ["Al", -1.36, 1.56, 2.41], ["Al", -1.27, 0.0, -2.94], ["Al", 1.91, 1.55, 2.07], ["Al", 1.91, -1.55, 2.07], ["Al", -2.73, -1.63, -0.55], ["Al", -2.73, 1.63, -0.55], ["N", 2.92, 0.0, 1.49], ["Al", 1.35, 1.63, -2.57]], "0": [["N", 0.17, -1.41, 1.27], ["N", 0.17, 1.41, 1.27], ["N", -1.74, 0.0, -0.98], ["N", 1.38, 0.0, -1.45], ["Al", 3.08, 0.0, -0.49], ["Al", -1.27, 0.0, -2.89], ["Y", 0.06, -3.18, 0.03], ["Y", 0.06, 3.18, 0.03], ["Al", -1.3, 1.58, 2.43], ["Al", -1.3, -1.58, 2.43], ["Al", -2.72, -1.62, -0.52], ["Al", -2.72, 1.62, -0.52], ["Al", 1.88, -1.57, 2.08], ["Al", 1.88, 1.57, 2.08], ["N", 2.92, 0.0, 1.52], ["Al", 1.38, 1.62, -2.53]], "-1": [["N", 0.19, 1.47, 1.31], ["N", 0.19, -1.47, 1.31], ["N", -1.78, 0.0, -1.0], ["N", 1.44, 0.0, -1.48], ["Al", 3.09, 0.0, -0.5], ["Al", -1.27, 0.0, -2.86], ["Y", 0.07, 3.17, 0.04], ["Al", -1.27, -1.58, 2.45], ["Al", -1.26, 1.58, 2.45], ["Y", 0.07, -3.18, 0.04], ["Al", -2.71, 1.61, -0.51], ["Al", -2.71, -1.61, -0.51], ["Al", 1.87, -1.57, 2.09], ["Al", 1.87, 1.57, 2.09], ["Al", 1.4, 1.61, -2.52], ["Al", 1.4, -1.61, -2.52]]}}}, "notes": {"on all the methods": ["Charges from +4 to −2 were calculated, in a supercell of 72 atoms whose images lie 9.8 Å apart. There, at one mean-value k-point, away from Γ, VASP relaxed 82 defect structures with PBEsol, and then, with r²SCAN, the best at each charge that the defect held. A relaxation stops, often at its first step in the second functional, once it is predicted to gain under 4 meV more in the first or 8 meV in the second (16 after its first step), and that gain is counted. One that runs out of steps may have up to 50 meV left. The size correction (after Kumagai and Oba) uses a static permittivity of 9.7 to 11.6 by axis. Of the structures in PBEsol, 28 began from random distortions, at charges of +3, +2, +1, 0 and −1. Where PBEsol left other forms near the best there, the lowest few were relaxed in r²SCAN too. That stage found no clearly lower state that is counted. Afterwards the best structure was relaxed again in r²SCAN with another net moment: 2 μB at +4 and 3 μB at +3. Such starting structures were picked by the spins that a hybrid or a second code had found in a first pass, by close d orbitals, or by the next charge's new spin. That gave a lower state, in the first supercell by 0.18 eV at +4 (from 0 to 2 μB) and 0.25 eV at +3 (from 1 to 3 μB).", "An electron that might trap itself beside it wasn't sought.", "Only the nearest neighbours are listed, so longer bonds may be left out.", "Every value leaves out spin–orbit coupling, which in r²SCAN hardly changes the host's gap.", "The host was relaxed with its symmetry kept. On a coarser k-mesh that both codes took, VASP's gap with the supercell's PAW files differs from our DFT code's in HSE06 by −0.021 eV (−0.6%), and in DD-RSH-CAM by −0.032 eV (−0.8%).", "DD-RSH-CAM's share of exact exchange comes from the electronic permittivity in r²SCAN, and wasn't made self-consistent. Fitted to the screening in the random-phase approximation on r²SCAN's bands, its inverse range is 1.39 Å⁻¹.", "The search can still miss a lower structure. In 91 settled defects of a random sample, twelve further random starting structures at each charge that they held lowered the least energy at some Fermi level by over 0.1 eV in 11, in r²SCAN's first supercell. The median of those falls was 0.4 eV (17% of the gap), and the largest 1.9 eV. Counting unstable charges too, 27 of 424 states fell by over 0.1 eV. This record's values include no such further random structures.", "To scale any error here, 0.1 eV is 2.7% of this crystal's gap in HSE06. The tests and other runs of ours that the methods' notes cite mostly used earlier builds of the programs."], "on r²SCAN": ["Its formation energy is below zero at every Fermi level, so either the crystal takes up this defect in bulk, or a competing phase that would limit it isn't listed.", "Aligned by the mean electrostatic potential, HSE06's valence-band top lies 0.67 eV below r²SCAN's, and its conduction-band bottom 0.05 eV above r²SCAN's, whose gap is 2.99 eV with the supercell's settings. Unless it is said below, a deep level stays put while those edges move, so its depth changes by that edge's shift.", "With r²SCAN, VASP also relaxed the states that are stable or nearly so in a larger supercell, of 144 atoms whose images lie 12.4 Å apart, and corrected them likewise. That changed their energies by −0.32 eV at +3, −0.06 eV at +2, −0.11 eV at +1, −0.09 eV at 0 and −0.13 eV at −1. The results include those changes, while the structures and the relaxation that follows a capture are the first cell's. Any other charge takes the change of the nearest one that was repeated. Counting from the valence-band top, the first cell alone gave (+2/+1) at 0.60 eV; (+1/0) at 1.04 eV; (0/−1) at 2.37 eV. A still larger cell might move (+3/+2) by up to as much again, either way.", "At a charge of 0, with four unpaired electrons and 76% of the atoms' spin on one Co, it has 4 N at 1.90 to 2.00 Å, where Y had 4 N at 2.12 to 2.21 Å. At a charge of −1, with three unpaired electrons and 89% of the atoms' spin on one Co, it has 4 N at 1.98 to 2.06 Å, where Y had 4 N at 2.12 to 2.21 Å. At a charge of +1, with three unpaired electrons and 80% of the atoms' spin on one Co, it has 4 N at 1.82 to 1.99 Å, where Y had 4 N at 2.12 to 2.21 Å. At a charge of +2, it has 4 N at 1.75 to 1.89 Å, where Y had 4 N at 2.12 to 2.21 Å. At a charge of +3, with three unpaired electrons and 76% of the atoms' spin on one Co, it has 4 N at 1.83 to 1.93 Å, where Y had 4 N at 2.12 to 2.21 Å, and lies 0.4 Å off the site, and 2 N atoms have moved 0.9 Å towards the defect's site, and two N have formed a bond of 1.41 Å.", "These energies put the crystal 276 meV per atom above its competing phases of other formulas, so it is taken as level with them, which narrows the chemical potentials' range or fixes them.", "At a charge of −1 the defect can capture a hole from the valence-band top, which frees 2.33 eV. The atoms then move, by 0.8 amu^½ Å in mass-weighted distance, and give 0.50 eV to phonons, so the emission peaks at 1.83 eV. Of that relaxation, 0.20 eV is the correction for the cell's size, mostly for the ions' polarisation beyond it. The motion and its forces are only those within the cell. By the forces that set off that motion, the phonons' mean energy is 80 meV, and so the Huang–Rhys factor is 6.2. That makes the band 0.47 eV wide at half its height in the cold, and 0.49 eV at 300 K. The two states' parabolas cross 1.7 eV up, which is the classical barrier to capture without light. Any error in HSE06's gap passes into these energies. Stiff modes rule the phonons' mean energy, so the Huang–Rhys factor is a lower bound. This isn't the light of a transition within Co's own d or f shells, which wasn't calculated. The hole is taken from its band's edge, though by this method it first traps itself in this crystal, by perhaps 0.18 eV, which would lower the zero-phonon line by as much. In our tests of an earlier version of this method in GaN, emission peaks were 0.15 to 0.9 eV too low, or 4 to 26% of its gap.", "Where Co has a partly filled d or f shell, its levels are less sure, since r²SCAN misplaces such a shell. The spin isn't settled, since in the first supercell, with five unpaired electrons the charge of +1 lies only about 0.04 eV higher than with three. That near the valence-band top, and at so high a charge, (+3/+2) may not lie in the gap at all, given the error of the correction for the cell's size.", "N₂ is taken as no richer than at 1000 K and 1 bar, and all else is at 0 K. With the Fermi level less than 1.16 eV above the valence-band top, or less than 1.49 eV below the conduction-band bottom, its energy is below zero, so it would form until it had pushed the Fermi level back. No growth is in equilibrium with so unstable a crystal. ", "At a charge of +4, where it isn't stable, the last carriers may be the band's own, which only so small a cell holds near the defect. The size correction reaches 2.7 eV in the first supercell, so the energy at a charge of +4 and +3 is less sure. The level (+3/+2) lies inside r²SCAN's own valence band, and would leave the gap if it moved with that edge to HSE06's. The level (+2/+1) lies inside r²SCAN's own valence band, and would leave the gap if it moved with that edge to HSE06's. By this method, the last hole at a charge of +3 is bound hardly more deeply, if at all, than one that traps itself in the perfect crystal, which gains perhaps 0.18 eV with its self-interaction avoided. So it may belong or pass to the host, and that charge may not be stable. HSE06 often makes so wide a gap too narrow, by a few tenths of an eV or, in the widest, by over 2 eV, so levels may lie further from one edge or both than is given, and one just inside the true gap may be missed. The edges' error also passes into the formation energies of charged states, and of those with a shallow or localised carrier.", "The chemical potentials rest on energies at 0 K in r²SCAN, by our DFT code, of the elements, the host and any competing phases, each relaxed within its symmetry and searched for lower magnetic states in small cells. Those phases were picked from lists of known and predicted crystals by earlier calculations and learned potentials' estimates, so one may have been missed. Unmeasured cells that seem to be only the host with a little of the guest weren't counted."], "on HSE06": ["Our DFT code then relaxed the perfect cell and 15 of the defect's structures in HSE06, on the same lattice. The perfect cell's atoms moved by up to 0.01 Å, which gained 0.02 eV, and the defect's structures were given the same moves beforehand. The valence-band top and the gap of 3.73 eV are HSE06's by our DFT code for the crystal's own cell, whose atoms were relaxed likewise, but on a k-mesh and with its symmetry kept. That widened the gap by 0.02 eV.", "At each structure's end our DFT code searched for a lower electronic state, with the net spin free. The atoms were held in that search, so it can miss a state that is lower only once they have moved. For the states that count it found none more than 0.03 eV lower.", "At a charge of +4 the defect was also relaxed from the structure and spin that it has in DD-RSH-CAM, which gave the state that counts, whose gain on relaxing is from there. At a charge of +2 the defect was also relaxed from the structure and spin that it has in DD-RSH-CAM, which gave no clearly lower state that it holds tightly.", "With r²SCAN, VASP also relaxed the states that are stable or nearly so in a larger supercell, of 144 atoms whose images lie 12.4 Å apart, and corrected them likewise. That changed their energies by −0.32 eV at +3, −0.06 eV at +2, −0.11 eV at +1, −0.09 eV at 0 and −0.13 eV at −1. HSE06 wasn't run in that cell, and its energies at those charges are given the same changes. A still larger cell might move a level by up to as much again, either way. Any other charge takes the change of the nearest one that was repeated.", "As the Fermi level rises through the gap, the defect's charge goes from +3 to +1, then 0, then −1. (+3/+1) lies 0.41 eV above the valence-band top and 3.32 eV below the conduction-band bottom. It takes more than one electron at once (negative U), and there the charge +2 lies 0.55 eV higher. (+1/0) lies 0.58 eV above the valence-band top and 3.15 eV below the conduction-band bottom. (0/−1) lies 1.93 eV above the valence-band top and 1.80 eV below the conduction-band bottom.", "Counting from the valence-band top, the study from r²SCAN's energies, in HSE06's gap of 3.71 eV on r²SCAN's structure, has (+3/+2) at 0.20 eV; (+2/+1) at 0.56 eV; (+1/0) at 1.05 eV; (0/−1) at 2.33 eV.", "At a charge of 0, with four unpaired electrons and 74% of the atoms' spin on one Co, it has 4 N at 1.90 to 2.00 Å, where Y had 4 N at 2.12 to 2.21 Å. At a charge of +1, with three unpaired electrons and 78% of the atoms' spin on one Co, it has 4 N at 1.83 to 1.97 Å, where Y had 4 N at 2.12 to 2.21 Å. At a charge of −1, with three unpaired electrons and 86% of the atoms' spin on one Co, it has 4 N at 1.99 to 2.07 Å, where Y had 4 N at 2.12 to 2.21 Å. At a charge of +3, with three unpaired electrons and 72% of the atoms' spin on one Co, it has 4 N at 1.82 to 1.93 Å, where Y had 4 N at 2.12 to 2.21 Å, and lies 0.5 Å off the site, and 2 N atoms have moved 1.0 Å towards the defect's site, and two N have formed a bond of 1.36 Å.", "The defect's own relaxation in HSE06 gained 0.03 eV at +4, 0.07 eV at +3, 0.04 eV at +2, 0.02 eV at +1, 0.01 eV at 0, 0.02 eV at −1 and 0.03 eV at −2.", "At a charge of −1 the defect can capture a hole from the valence-band top, which frees 1.93 eV. The atoms then move, by 0.9 amu^½ Å in mass-weighted distance, and give 0.62 eV to phonons, so the emission peaks at 1.31 eV. Of that relaxation, 0.21 eV is the correction for the cell's size, mostly for the ions' polarisation beyond it. The motion and its forces are only those within the cell. By the forces that set off that motion, the phonons' mean energy is 82 meV, and so the Huang–Rhys factor is 7.6. That makes the band 0.53 eV wide at half its height in the cold, and 0.56 eV at 300 K. The two states' parabolas cross 0.69 eV up, which is the classical barrier to capture without light. Any error in HSE06's gap passes into these energies. Stiff modes rule the phonons' mean energy, so the Huang–Rhys factor is a lower bound. This isn't the light of a transition within Co's own d or f shells, which wasn't calculated. This hybrid's light, as it's calculated here, wasn't checked against measurement.", "Where Co has a partly filled d or f shell, its levels are less sure, since its starting structures and spins come from semilocal functionals, and a hybrid too can misplace such a shell.", "HSE06 often makes so wide a gap too narrow, by a few tenths of an eV or, in the widest, by over 2 eV, so levels may lie further from one edge or both than is given, and one just inside the true gap may be missed."], "on DD-RSH-CAM": ["Our DFT code then relaxed the perfect cell and 13 of the defect's structures in DD-RSH-CAM, on the same lattice. The perfect cell's atoms moved by up to 0.01 Å, which gained 0.03 eV, and the defect's structures were given the same moves beforehand. The valence-band top and the gap of 4.26 eV are DD-RSH-CAM's by our DFT code for the crystal's own cell, whose atoms were relaxed likewise, but on a k-mesh and with its symmetry kept. That widened the gap by 0.04 eV. DD-RSH-CAM's share of exact exchange falls from 100% at short range to 20% at long range, which is the inverse of the crystal's electronic permittivity, and is half way between at 0.3 Å.", "At a charge of +4 the last holes include some on the host's atoms, up to 6.6 Å from the guest. Their level of 0.39 eV is hardly deeper, if at all, than that of a hole in the perfect crystal, which we estimate at 0.55 eV. So that charge isn't counted. Whether a charge more positive than +3 is stable isn't known.", "At each structure's end our DFT code searched for a lower electronic state, with the net spin free. The atoms were held in that search, so it can miss a state that is lower only once they have moved. At a charge of +2 the state that counts is that search's, with four unpaired electrons, and lies 2.28 eV below the state with no net spin from which the search began, which is part of its gain on relaxing.", "With r²SCAN, VASP also relaxed the states that are stable or nearly so in a larger supercell, of 144 atoms whose images lie 12.4 Å apart, and corrected them likewise. That changed their energies by −0.32 eV at +3, −0.06 eV at +2, −0.11 eV at +1, −0.09 eV at 0 and −0.13 eV at −1. DD-RSH-CAM wasn't run in that cell, and its energies at those charges are given the same changes. A still larger cell might move a level by up to as much again, either way. Any other charge takes the change of the nearest one that was repeated.", "As the Fermi level rises through the gap, the defect's charge seems to go from +4 to +3, then +1, then 0, then −1. (+4/+3) isn't settled, and came out 0.39 eV above the valence-band top and 3.87 eV below the conduction-band bottom. (+3/+1) lies 0.64 eV above the valence-band top and 3.61 eV below the conduction-band bottom. It takes more than one electron at once (negative U), and there the charge +2 lies 0.48 eV higher. (+1/0) lies 0.77 eV above the valence-band top and 3.49 eV below the conduction-band bottom. (0/−1) lies 2.20 eV above the valence-band top and 2.06 eV below the conduction-band bottom.", "Counting from the valence-band top, the study from r²SCAN's energies, in HSE06's gap of 3.7 eV, has (+3/+2) at 0.20 eV; (+2/+1) at 0.56 eV; (+1/0) at 1.05 eV; (0/−1) at 2.33 eV. That puts (+3/+2) 3.51 eV, (+2/+1) 3.15 eV, (+1/0) 2.66 eV and (0/−1) 1.38 eV below HSE06's conduction-band bottom.", "At a charge of 0, with four unpaired electrons and 82% of the atoms' spin on one Co, it has 4 N at 1.90 to 2.00 Å, where Y had 4 N at 2.12 to 2.21 Å. At a charge of +1, with three unpaired electrons and 76% of the atoms' spin on one Co, it has 4 N at 1.89 to 1.96 Å, where Y had 4 N at 2.12 to 2.21 Å. At a charge of −1, with three unpaired electrons and 92% of the atoms' spin on one Co, it has 4 N at 2.01 to 2.08 Å, where Y had 4 N at 2.12 to 2.21 Å. At a charge of +3, with three unpaired electrons and 73% of the atoms' spin on one Co, it has 4 N at 1.83 to 1.96 Å, where Y had 4 N at 2.12 to 2.21 Å, and lies 0.5 Å off the site, and 2 N atoms have moved 0.9 Å towards the defect's site, and two N have formed a bond of 1.38 Å. At a charge of +4, with two unpaired electrons and 59% of the atoms' spin on one Co, it has 4 N at 1.83 to 1.96 Å, where Y had 4 N at 2.12 to 2.21 Å, and lies 0.5 Å off the site, and 2 N atoms have moved 0.9 to 1.0 Å off their sites, and two N have formed a bond of 1.37 Å.", "The defect's own relaxation in DD-RSH-CAM gained 0.93 eV at +4, 0.10 eV at +3, 2.38 eV at +2, 0.15 eV at +1, 0.03 eV at 0, 0.05 eV at −1 and 0.17 eV at −2.", "At a charge of −1 the defect can capture a hole from the valence-band top, which frees 2.20 eV. The atoms then move, by 0.9 amu^½ Å in mass-weighted distance, and give 0.74 eV to phonons, so the emission peaks at 1.46 eV. Of that relaxation, 0.22 eV is the correction for the cell's size, mostly for the ions' polarisation beyond it. The motion and its forces are only those within the cell. By the forces that set off that motion, the phonons' mean energy is 82 meV, and so the Huang–Rhys factor is 9.0. That makes the band 0.58 eV wide at half its height in the cold, and 0.61 eV at 300 K. The two states' parabolas cross 0.72 eV up, which is the classical barrier to capture without light. Any error in DD-RSH-CAM's gap passes into these energies. Stiff modes rule the phonons' mean energy, so the Huang–Rhys factor is a lower bound. This isn't the light of a transition within Co's own d or f shells, which wasn't calculated. This hybrid's light, as it's calculated here, wasn't checked against measurement.", "Where Co has a partly filled d or f shell, its levels are less sure, since its starting structures and spins come from semilocal functionals, and a hybrid too can misplace such a shell.", "The search can miss holes that are trapped on separate anions, and the hybrid was given a further start for them only where its notes say so, on one choice of atoms. So a state with several holes may lie lower than any here, by some tenths of an eV or more, which would move or add levels on the valence band's side."]}, "run_times": ["HSE06 single point, with a search for lower states, in our DFT code, 2 runs (72 atoms): 175 to 747 s each on 8 vCPUs (AMD EPYC, Intel Xeon).", "HSE06 relaxation, with a search for lower states, in our DFT code, 16 runs (72 atoms): 117 to 4,014 s each on 8 vCPUs (AMD EPYC, Intel Xeon).", "HSE06 band edges of the host in our DFT code (8 atoms): 15 s on 16 vCPUs (AMD EPYC).", "HSE06 relaxation of the host's own cell in our DFT code (8 atoms): 34 s on 8 vCPUs (AMD EPYC).", "HSE06 band edges of the host in our DFT code (8 atoms): 35 s on 8 vCPUs (Intel Xeon).", "DD-RSH-CAM single point, with a search for lower states, in our DFT code, 2 runs (72 atoms): 261 to 740 s each on 8 vCPUs (AMD EPYC).", "DD-RSH-CAM relaxation, with a search for lower states, in our DFT code, 15 runs (72 atoms): 179 to 6,523 s each on 8 vCPUs (AMD EPYC, Intel Xeon).", "DD-RSH-CAM band edges of the host in our DFT code (8 atoms): 25 s on 16 vCPUs (AMD EPYC).", "DD-RSH-CAM relaxation of the host's own cell in our DFT code (8 atoms): 42 s on 8 vCPUs (AMD EPYC).", "DD-RSH-CAM band edges of the host in our DFT code (8 atoms): 39 s on 8 vCPUs (AMD EPYC).", "HSE06 single point of a reference in our DFT code, 2 runs (2 atoms): 66 to 349 s each on 8 vCPUs (AMD EPYC, Intel Xeon).", "r²SCAN single point, with a search for lower states, in our DFT code, 6 runs (72 atoms): 29 to 314 s each on 8 vCPUs (AMD EPYC, Intel Xeon).", "r²SCAN single point of a reference in our DFT code, 2 runs (2 atoms): 10 to 28 s each on 8 vCPUs (AMD EPYC, Intel Xeon)."]}